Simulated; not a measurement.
{"formula": "SrAgSn3", "space_group": "I4mm", "property": "relaxed structure and formation energy", "method": {"name": "r²SCAN", "program": "dft", "known_error": "On alloys and other crystals with few anions or none in our tests, it missed measured formation enthalpies by 0.05 eV per atom and volumes by 1.5% on average. Its competing phases and elements may have used any of our builds. Put on one zero, their energies agreed within 0.13 meV per atom in nine of ten, but about one magnetic run in fifty ended in another state."}, "notes": ["A learned potential took the relaxation's first steps, and DFT finished it. No distortion of lower symmetry was looked for, except any that an order of spins or orbitals brings, so the crystal may be unstable against one.", "The values with spin–orbit coupling rest on a further run, with no atom moved. All the others leave it out.", "The hull is built from a list of measured and predicted phases of these elements, in the same method. Most of those were relaxed by a learned potential and then loosely by DFT, which in a few left the potential's cell as it was.", "In our tests the cohesive energies of 22 transition metals missed by 0.4 eV per atom on average, and a compound carries its elements' errors in proportion.", "The states at the Fermi level are averaged over about 0.1 eV.", "A label such as Sn1 counts that element's sites, in the structure's order.", "The formation energy is relative to fcc Sr (ferromagnetic in r²SCAN, unlike the real metal; the moments lower that metal by about 8 meV per Sr atom), fcc Ag and grey Sn.", "Our list of phases has no other structure of this formula, so none was compared.", "r²SCAN puts grey tin, the reference for Sn, about 0.1 eV per atom too far below white tin, the metal (against the real difference in Mehl et al., arXiv:2010.07168). So a metal's formation energy can be about 0.1 eV too high for each Sn atom, as our fit to measured intermetallics also finds, with a wide scatter. That changes its energy above the hull only where elemental Sn is a competing phase."], "values": {"formation_energy_eV_per_atom": -0.329, "energy_above_hull_meV_per_atom": 42, "cohesive_energy_eV_per_atom": 3.22, "band_gap_eV": 0.0, "states_at_fermi_level_per_eV_per_atom": 0.26, "unenhanced_sommerfeld_coefficient_mJ_per_K2_per_mol_of_atoms": 0.62, "density_g_per_cm3": 6.51, "volume_Å3_per_atom": 28.12, "magnetic_order": "none", "formation_energy_with_spin_orbit_eV_per_atom": -0.329, "band_gap_with_spin_orbit_eV": 0.0, "states_at_fermi_level_with_spin_orbit_per_eV_per_atom": 0.26, "dimensions_of_bonding": 3, "is_polar": true, "nearest_neighbours_Å": {"Ag–Sn": 2.69, "Sr–Sn": 3.7}, "neighbours": {"Sr": "12 Sn (4 at 3.70, 4 at 3.76 and 4 at 3.78 Å) and 4 Ag at 3.85 Å [1 more Sn at 4.54 Å]", "Ag": "5 Sn (1 at 2.69 and 4 at 2.80 Å) and 4 Sr at 3.85 Å", "Sn1": "1 Ag at 2.69 Å, 4 Sn at 3.01 Å and 4 Sr at 3.70 Å", "Sn2": "2 Ag at 2.80 Å, 6 Sn (2 at 3.01 and 4 at 3.52 Å) and 4 Sr (2 at 3.76 and 2 at 3.78 Å) [distorted cuboctahedron]"}, "lowest_mixture_of_other_formulas": [{"formula": "SrAg2Sn2", "space_group": "I4/mmm", "share_of_atoms": 0.5, "formation_energy_eV_per_atom": -0.381, "structure_is_from": "the Materials Project"}, {"formula": "SrSn2", "space_group": "P6_3mc", "share_of_atoms": 0.3, "formation_energy_eV_per_atom": -0.604, "structure_is_by_analogy": true}, {"formula": "Sn", "share_of_atoms": 0.2}], "energy_above_that_mixture_meV_per_atom": 42}, "structure": {"cell": {"a": 4.981, "c": 11.335}, "sites": [["Sr", "2a", 0, 0, 0], ["Ag", "2a", 0, 0, 0.3622], ["Sn", "2a", 0, 0, 0.5996], ["Sn", "4b", 0, 0.5, 0.2488]], "relaxed_in": "r²SCAN", "before_relaxation": {"source": "a calculated one from the Open Quantum Materials Database", "space_group": "I4mm", "cell": {"a": 5.026, "c": 11.43}, "sites": [["Sr", "2a", 0, 0, 0], ["Ag", "2a", 0, 0, 0.363], ["Sn", "2a", 0, 0, 0.6003], ["Sn", "4b", 0, 0.5, 0.249]]}}, "notes_on_the_results": {"notes": ["The relaxed crystal is itself among the listed phases, one from OQMD.", "No moments survive from a start with parallel spins."]}, "run_times": {"relaxation_and_ground_state": ["The learned potential PET-MAD, first guess at the structure, which DFT may not use (5 atoms): 11 s on 4 vCPUs (AMD EPYC).", "r²SCAN single point, 4 runs (5 atoms): from 7 s (243 k-points, light settings) to 13 s (600 k-points) on 4 vCPUs (AMD EPYC), summing to 39 s.", "r²SCAN relaxation, 2 runs (5 atoms): 19 s (256 k-points, 6 steps) and 22 s (600 k-points, 4 steps) on 4 vCPUs (AMD EPYC).", "r²SCAN single point with band energies (5 atoms, 400 k-points, bands at 153 k-points): 30 s on 4 vCPUs (AMD EPYC).", "r²SCAN single point with density of states (5 atoms, 147 k-points, 1,176-point k-mesh for the density of states): 17 s on 4 vCPUs (AMD EPYC).", "r²SCAN+SOC single point with density of states (5 atoms, 147 k-points, 1,176-point k-mesh for the density of states): 15 s on 16 vCPUs (AMD EPYC).", "Together these used 13 vCPU-minutes."]}}